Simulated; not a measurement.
{"formula": "BaAgP", "space_group": "I4_1md", "property": "band gap", "method": {"name": "HSE06, without phonons or spin–orbit coupling, but for the values that name the coupling", "program": "dft", "known_error": "In our tests on 80 compounds of Cu or Ag, HSE06 missed the measured gap by 0.35 eV on average, and was usually too narrow."}, "notes": ["Coordinates of k are in the reciprocal axes of the conventional cell."], "structure": {"cell": {"a": 4.468, "c": 15.429}, "sites": [["Ba", "4a", 0, 0, 0], ["Ag", "4a", 0, 0, 0.4154], ["P", "4a", 0, 0, 0.5829]], "relaxed_in": "r²SCAN+rVV10", "starting_structure": "a calculated one from the Alexandria database"}, "values": {"band_gap_eV": 0.84, "gap_type": "direct", "valence_top_at": "Γ", "conduction_bottom_at": "Γ", "least_direct_gap_eV": 0.84, "band_gap_with_spin_orbit_eV": 0.84}, "ground_state": {"method": "r²SCAN+rVV10", "program": "dft", "energy_above_hull_meV_per_atom": 36, "band_gap_eV": 0.44, "magnetic_order": "none"}, "notes_on_the_results": {"notes": ["The valence bands are as high at a point near k = (0.1, 0, 0), to within 0.01 eV.", "Spin–orbit coupling doesn't change the gap in r²SCAN on this structure, and so is taken not to change HSE06's.", "The remaining notes are on the crystal's structure and ground state.", "The crystal lies 36 meV per atom above another structure of this formula, a measured one (COD 7209317) in space group P6_3/mmc."]}, "run_times": {"this_property": ["HSE06 single point with band energies (6 atoms, 147 k-points, bands at 5 k-points): 18 s on 16 vCPUs (AMD EPYC).", "r²SCAN single point, 2 runs (6 atoms): 5 s (75 k-points) and 8 s (243 k-points) on 4 vCPUs (AMD EPYC).", "r²SCAN single point with band energies, 2 runs (6 atoms, 147 k-points): 8 s (bands at 21 k-points) and 14 s (bands at 87 k-points) on 4 vCPUs (AMD EPYC).", "r²SCAN+SOC single point with band energies (6 atoms, 100 k-points, with a search for the band edges over many further k-points): 15 s on 16 vCPUs (AMD EPYC).", "Together these used 11 vCPU-minutes.", "Of these, the runs added for a study of the band edges with spin–orbit coupling (methods run: r²SCAN, r²SCAN+SOC) used 6.3 vCPU-minutes.", "A calculation may also rest on runs that weren't added for it."]}}